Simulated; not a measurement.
{"formula": "Nb4VS8", "space_group": "P6_3/mmc", "property": "electric field gradients and quadrupole couplings", "method": {"name": "r²SCAN", "program": "dft", "known_error": "In our tests on 74 crystals, none a known magnet or with a U, 83 quadrupole couplings lay typically 10% from the measured ones, but small ones can be far off, and in four salts with nearly degenerate d orbitals Fe's Mössbauer splittings were mostly 1.6 to 3 times too large."}, "notes": ["The gradients are for atoms at rest. Vzz is the tensor's principal value of largest size. A coupling is the size of eQVzz/h, for the isotope's tabulated quadrupole moment Q (Stone, IAEA, INDC(NDS)-0833, 2021). A site's number counts its element's sites in the structure's order.", "The gradients are those of the magnetic state, whose order, uneven filling of the orbitals or slight distortion can give a site a gradient or an asymmetry that the structure's symmetry forbids. Where it makes a site's atoms differ, the largest is given. An NQR line leaves out the hyperfine field of that order, which would split it.", "The remaining notes are on the crystal's structure and ground state.", "Without a U, r²SCAN can turn an insulating sulfide or selenide with moments into a metal, as r²SCAN did GaV₄S₈ in our tests, though most such metals had no gap in HSE06 either.", "r²SCAN can give a metal moments that are too large, or that the real one lacks, and can choose the wrong order."], "caution": "Some of these results are doubtful; see the notes after them.", "structure": {"cell": {"a": 6.685, "c": 12.232}, "sites": [["Nb", "2b", 0, 0, 0.25], ["Nb", "6h", 0.4947, 0.9894, 0.25], ["V", "2a", 0, 0, 0], ["S", "4f", "1/3", "2/3", 0.1208], ["S", "12k", 0.1661, 0.3322, 0.6224]], "relaxed_in": "r²SCAN", "starting_structure": "a calculated one from the Materials Project"}, "values": {"sites": {"Nb1": {"Vzz_1e21_V_per_m2": -5.05, "asymmetry": 0.0, "Vzz_axis": "along c", "isotope": "93Nb", "quadrupole_coupling_size_MHz": 39.0, "highest_NQR_line_MHz": 6.51}, "Nb2": {"Vzz_1e21_V_per_m2": -4.34, "asymmetry": 0.02, "Vzz_axis": "along c", "isotope": "93Nb", "quadrupole_coupling_size_MHz": 33.6, "highest_NQR_line_MHz": 5.6}, "V": {"Vzz_1e21_V_per_m2": 2.28, "asymmetry": 0.01, "isotope": "51V", "quadrupole_coupling_size_MHz": 2.86, "highest_NQR_line_MHz": 0.613}, "S1": {"Vzz_1e21_V_per_m2": -3.02, "asymmetry": 0.0, "isotope": "33S", "quadrupole_coupling_size_MHz": 5.07, "highest_NQR_line_MHz": 2.53}, "S2": {"Vzz_1e21_V_per_m2": 1.76, "asymmetry": 0.4, "isotope": "33S", "quadrupole_coupling_size_MHz": 2.96, "highest_NQR_line_MHz": 1.52}}}, "ground_state": {"method": "r²SCAN", "program": "dft", "energy_above_hull_meV_per_atom": 0, "magnetic_order": "ferromagnetic", "kind_of_order_is_decided_in_this_method": false}, "notes_on_the_results": {"notes": ["By Löwdin's projections, Nb1's d orbitals hold 4.18 electrons, and dxy + dx²−y² − (dxz + dyz)/2 − dz² is −0.04, with z along the axis of Vzz; Nb2's d orbitals hold 4.15 electrons, and dxy + dx²−y² − (dxz + dyz)/2 − dz² is +0.03, with z along the axis of Vzz. These counts move charge from anions to cations, so they compare only between sites with like neighbours, and to about 0.03 electron. A positive imbalance makes Vzz more positive, but uneven p orbitals, which aren't counted, often outweigh it.", "At V, S1 and S2, a coarser mesh of k-points may change the gradient by up to a quarter, or by 0.04 × 10²¹ V/m² where it is small.", "The remaining notes are on the crystal's structure and ground state.", "The magnetic order is undecided, since the lowest states are too close to rank with confidence."]}, "run_times": {"this_property": ["r²SCAN single point with electric field gradients, 2 runs (26 atoms, spin-polarised): 38 s (108 k-points) and 66 s (256 k-points) on 16 vCPUs (AMD EPYC).", "r²SCAN single point (26 atoms, 180 k-points, spin-polarised): 56 s on 16 vCPUs (AMD EPYC).", "Together these used 43 vCPU-minutes."]}}